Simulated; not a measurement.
{"material": "amorphous B₀.₆Ta₀.₄O₁.₉ on GaN", "family": "amorphous insulators on GaN and silicon carbide", "design": {"channel": "GaN", "host": "B", "guest": "Ta", "share": 0.4, "nitrogen": 0}, "what": "one cell of amorphous B₀.₆Ta₀.₄O₁.₉", "formula": "Ta16B24O76", "method": "Quenched from the melt with the learned potential PET-MAD, which also gave the vibrations, and relaxed with its cell in r²SCAN (our DFT code). The gap with vibrations is from one snapshot, so its difference from the gap at rest is noisy. A gap is at Γ. It passes over one filled level for every 20 anions, and up to as many empty ones that are spread over fewer than ten atoms. The optical permittivity is from r²SCAN in VASP.", "check_against_measurements": {"summary": "Barriers for holes were compared with 18 photoemission values from three groups, mostly of simple oxides on GaN. A change of insulator within one group's values was 0.63 eV off, against 1.03 eV for predicting no change, but among the metal oxides alone it was hardly better than predicting no change. Barriers for electrons failed the same check (1.6 eV off, no better than no change), and oxynitrides, the interface's own dipole and the other properties are unchecked.", "properties": {"barrier for holes": {"bar": "missed, with an error in a change of 0.63 eV, where 0.5 was allowed and predicting no change gives 1.03", "least_change_taken_as_resolved": "0.65 eV"}}, "failed": {"barrier for electrons": "an error in a change of 1.63 eV, against a bar of 0.50 and 1.60 for predicting no change"}}, "known_limit": "Against 12 measured cases on GaN and SiC, ten of this method's conduction edges were within about 0.8 eV, as often high as low. MgO's was about 3 eV too low, and that of an oxide of Al and Ti 1.5 eV too high. So a change in the barrier for electrons between insulators was no better than predicting none.", "caveats": ["By our own rule, a cell is partly crystallised if its cations' strongest Bragg peak is over half a perfect crystal's. Glassy ones have 0.15 to 0.4 of it, and some lie between.", "The hybrid's gaps of these glasses can miss those of real films by about 2 eV either way. Silica's is 9.9 eV against a measured 8.9 (Afanas'ev and Stesmans, 2000), and MgO's barriers on GaN are 2.3 eV for holes and 0.1 for electrons, against a measured 1.2 and 2.8 (Supardan and colleagues, 2019)."], "quench_ps": 13.8, "partly_crystallised": false, "density_g_cm3": 4.333, "optical_permittivity_zz": 2.928, "gap_ev": {"r2scan": 4.314, "hse06": 5.423, "dielectric_dependent_pbe0": 7.081, "dielectric_dependent_pbe0_with_vibrations": 6.857}, "cations": {"B": {"anions_around": 2.958, "median_bond_angstrom": 1.365}, "Ta": {"anions_around": 5.5, "median_bond_angstrom": 1.934}}, "largest_force_left_ev_angstrom": 0.035, "structure_from_learned_potential": {"lattice_angstrom": [[11.855, 0.0, 0.0], [0.0, 11.855, 0.0], [0.0, 0.0, 11.855]], "sites_fractional": [["O", 0.0025, 0.8828, 0.4975], ["Ta", 0.7633, 0.4569, 0.7188], ["O", 0.6542, 0.2556, 0.0312], ["B", 0.7509, 0.0352, 0.9429], ["B", 0.0741, 0.058, 0.9038], ["O", 0.1182, 0.1604, 0.4835], ["O", 0.9473, 0.25, 0.5426], ["B", 0.8612, 0.2076, 0.3204], ["B", 0.0073, 0.3308, 0.047], ["O", 0.5228, 0.3621, 0.1328], ["O", 0.7156, 0.4122, 0.1374], ["O", 0.5894, 0.5867, 0.8781], ["O", 0.8233, 0.7598, 0.8863], ["O", 0.9889, 0.3965, 0.9544], ["Ta", 0.9225, 0.6612, 0.8033], ["O", 0.3686, 0.7208, 0.5024], ["O", 0.2294, 0.2037, 0.6925], ["Ta", 0.7022, 0.5622, 0.1976], ["O", 0.0921, 0.3535, 0.1213], ["O", 0.4174, 0.0513, 0.6334], ["O", 0.3633, 0.027, 0.0677], ["Ta", 0.1052, 0.7281, 0.2283], ["O", 0.393, 0.0623, 0.8306], ["B", 0.4373, 0.9351, 0.6186], ["O", 0.5665, 0.2245, 0.4991], ["O", 0.0818, 0.3686, 0.6329], ["B", 0.0113, 0.1968, 0.462], ["B", 0.6969, 0.0766, 0.2643], ["O", 0.2589, 0.816, 0.9301], ["Ta", 0.2505, 0.1174, 0.5599], ["O", 0.0258, 0.7063, 0.9354], ["B", 0.8049, 0.837, 0.9695], ["Ta", 0.4187, 0.4524, 0.2177], ["O", 0.1945, 0.6869, 0.0963], ["O", 0.7016, 0.3634, 0.5837], ["B", 0.393, 0.0444, 0.1789], ["O", 0.3061, 0.4409, 0.762], ["O", 0.1857, 0.0774, 0.9], ["O", 0.969, 0.8107, 0.3047], ["O", 0.8003, 0.1261, 0.2672], ["Ta", 0.2412, 0.3674, 0.6327], ["O", 0.4391, 0.8685, 0.7106], ["Ta", 0.8066, 0.8538, 0.2336], ["O", 0.833, 0.913, 0.3873], ["B", 0.8648, 0.42, 0.3271], ["O", 0.1353, 0.7016, 0.5213], ["B", 0.5605, 0.5881, 0.7645], ["Ta", 0.3526, 0.6938, 0.0383], ["O", 0.561, 0.5493, 0.2488], ["O", 0.3217, 0.2839, 0.5294], ["O", 0.9323, 0.2446, 0.0686], ["O", 0.3981, 0.1516, 0.2171], ["Ta", 0.5976, 0.2336, 0.8809], ["B", 0.6328, 0.2944, 0.5428], ["O", 0.7017, 0.6118, 0.0409], ["O", 0.4192, 0.9594, 0.2511], ["O", 0.4532, 0.7565, 0.9298], ["O", 0.8926, 0.3624, 0.6961], ["O", 0.8508, 0.8342, 0.0771], ["B", 0.2621, 0.5021, 0.8511], ["O", 0.021, 0.5337, 0.8156], ["O", 0.6959, 0.9678, 0.2181], ["O", 0.9954, 0.7718, 0.7128], ["O", 0.4656, 0.7914, 0.3448], ["O", 0.7292, 0.7242, 0.2493], ["O", 0.8506, 0.589, 0.677], ["O", 0.1295, 0.572, 0.3297], ["O", 0.8198, 0.3141, 0.3329], ["O", 0.2189, 0.761, 0.3261], ["B", 0.9749, 0.3257, 0.6253], ["B", 0.9176, 0.1581, 0.9946], ["B", 0.9392, 0.8714, 0.4055], ["O", 0.4594, 0.9001, 0.5121], ["O", 0.2284, 0.7711, 0.7138], ["O", 0.1762, 0.4515, 0.912], ["O", 0.4444, 0.3395, 0.3385], ["O", 0.9889, 0.6064, 0.2069], ["O", 0.6018, 0.1243, 0.3049], ["B", 0.4298, 0.8449, 0.2502], ["Ta", 0.2595, 0.6211, 0.4342], ["B", 0.0628, 0.4626, 0.8954], ["Ta", 0.4638, 0.1878, 0.362], ["O", 0.3521, 0.1002, 0.4324], ["O", 0.2392, 0.2434, 0.0425], ["O", 0.4624, 0.6389, 0.7305], ["O", 0.039, 0.9466, 0.9066], ["O", 0.4029, 0.556, 0.0862], ["O", 0.4066, 0.7847, 0.1552], ["O", 0.3551, 0.556, 0.3279], ["O", 0.2991, 0.6066, 0.8811], ["O", 0.9647, 0.174, 0.3601], ["O", 0.5223, 0.1852, 0.7387], ["O", 0.6755, 0.3532, 0.8163], ["B", 0.446, 0.102, 0.7385], ["B", 0.0287, 0.5333, 0.2873], ["B", 0.2045, 0.3286, 0.1119], ["Ta", 0.3246, 0.1359, 0.9594], ["O", 0.9793, 0.4375, 0.3279], ["O", 0.2518, 0.5019, 0.5392], ["O", 0.6817, 0.0988, 0.8762], ["O", 0.1964, 0.9671, 0.5935], ["O", 0.7855, 0.5414, 0.8692], ["O", 0.9978, 0.144, 0.9109], ["O", 0.8326, 0.0828, 0.0086], ["B", 0.6313, 0.3422, 0.103], ["B", 0.6923, 0.5803, 0.9309], ["O", 0.6279, 0.5413, 0.6856], ["O", 0.7336, 0.9228, 0.9402], ["B", 0.432, 0.8034, 0.4545], ["Ta", 0.1112, 0.8225, 0.6102], ["Ta", 0.3675, 0.7504, 0.7922], ["Ta", 0.1101, 0.8238, 0.9816], ["O", 0.2797, 0.3857, 0.1757], ["O", 0.0873, 0.8639, 0.1339], ["O", 0.4459, 0.2424, 0.9397], ["O", 0.7952, 0.511, 0.3195]]}, "structure_after_r2scan": {"lattice_angstrom": [[11.885, -0.225, 0.082], [-0.225, 11.789, 0.117], [0.082, 0.117, 11.961]], "sites_fractional": [["O", 0.0065, 0.8734, 0.4968], ["Ta", 0.7644, 0.4631, 0.7129], ["O", 0.6388, 0.2523, 0.0277], ["B", 0.7437, 0.0301, 0.9475], ["B", 0.0699, 0.06, 0.9109], ["O", 0.1234, 0.1723, 0.4856], ["O", 0.9509, 0.2557, 0.5428], ["B", 0.8642, 0.1951, 0.3264], ["B", 0.002, 0.3292, 0.0512], ["O", 0.509, 0.3673, 0.1188], ["O", 0.7043, 0.4015, 0.1396], ["O", 0.591, 0.5921, 0.8812], ["O", 0.8274, 0.7629, 0.8915], ["O", 0.9829, 0.4026, 0.9649], ["Ta", 0.9234, 0.6642, 0.8104], ["O", 0.3712, 0.7198, 0.4962], ["O", 0.2269, 0.2013, 0.6953], ["Ta", 0.7032, 0.5524, 0.1961], ["O", 0.0918, 0.3414, 0.1192], ["O", 0.4129, 0.0524, 0.6302], ["O", 0.3593, 0.0336, 0.0641], ["Ta", 0.1061, 0.7284, 0.2298], ["O", 0.3903, 0.0594, 0.8276], ["B", 0.4383, 0.9385, 0.6115], ["O", 0.5764, 0.2318, 0.4876], ["O", 0.084, 0.3666, 0.6458], ["B", 0.0154, 0.2016, 0.4656], ["B", 0.7001, 0.0634, 0.2684], ["O", 0.2593, 0.8201, 0.9261], ["Ta", 0.2535, 0.1251, 0.5601], ["O", 0.0244, 0.7059, 0.9427], ["B", 0.8044, 0.8364, 0.9749], ["Ta", 0.4136, 0.4543, 0.2146], ["O", 0.1948, 0.691, 0.0964], ["O", 0.7035, 0.38, 0.5736], ["B", 0.3915, 0.0502, 0.1731], ["O", 0.304, 0.4449, 0.7673], ["O", 0.1818, 0.0808, 0.8981], ["O", 0.9734, 0.8066, 0.3052], ["O", 0.8078, 0.1074, 0.2761], ["Ta", 0.2432, 0.3691, 0.6402], ["O", 0.4516, 0.8718, 0.7028], ["Ta", 0.8088, 0.8472, 0.2373], ["O", 0.8361, 0.8982, 0.3915], ["B", 0.8615, 0.4072, 0.3255], ["O", 0.1402, 0.6991, 0.525], ["B", 0.5622, 0.5929, 0.7689], ["Ta", 0.3516, 0.7008, 0.0364], ["O", 0.5603, 0.5456, 0.2449], ["O", 0.3304, 0.2903, 0.5415], ["O", 0.9211, 0.2445, 0.0738], ["O", 0.4079, 0.1571, 0.2093], ["Ta", 0.5985, 0.23, 0.875], ["B", 0.6388, 0.306, 0.5315], ["O", 0.7061, 0.6047, 0.0407], ["O", 0.408, 0.9638, 0.2476], ["O", 0.4538, 0.766, 0.9265], ["O", 0.8905, 0.3669, 0.6916], ["O", 0.8508, 0.8356, 0.0806], ["B", 0.2596, 0.5059, 0.8539], ["O", 0.0188, 0.5376, 0.8208], ["O", 0.6941, 0.9541, 0.2255], ["O", 0.0029, 0.7759, 0.7189], ["O", 0.4666, 0.7989, 0.3389], ["O", 0.7343, 0.7128, 0.2519], ["O", 0.8558, 0.5965, 0.6782], ["O", 0.1232, 0.5721, 0.3362], ["O", 0.8172, 0.2987, 0.3339], ["O", 0.2225, 0.7603, 0.3234], ["B", 0.976, 0.3288, 0.6276], ["B", 0.9115, 0.1565, 0.0028], ["B", 0.9424, 0.8616, 0.4072], ["O", 0.4544, 0.9068, 0.5043], ["O", 0.2363, 0.7763, 0.7095], ["O", 0.1713, 0.455, 0.9146], ["O", 0.4516, 0.3406, 0.332], ["O", 0.9919, 0.6007, 0.2053], ["O", 0.6074, 0.1163, 0.302], ["B", 0.427, 0.8505, 0.2457], ["Ta", 0.2577, 0.62, 0.4333], ["B", 0.0586, 0.467, 0.9013], ["Ta", 0.473, 0.1887, 0.3531], ["O", 0.3555, 0.1125, 0.4299], ["O", 0.245, 0.2457, 0.0391], ["O", 0.4666, 0.6437, 0.734], ["O", 0.0341, 0.9473, 0.9141], ["O", 0.3968, 0.5622, 0.0878], ["O", 0.4086, 0.7907, 0.1509], ["O", 0.3499, 0.5523, 0.3269], ["O", 0.2989, 0.6114, 0.882], ["O", 0.9677, 0.1705, 0.3676], ["O", 0.5312, 0.1761, 0.7332], ["O", 0.6812, 0.3514, 0.8118], ["B", 0.4468, 0.0977, 0.7353], ["B", 0.0267, 0.5286, 0.2881], ["B", 0.2042, 0.3234, 0.1107], ["Ta", 0.3225, 0.1396, 0.9521], ["O", 0.9759, 0.4289, 0.3252], ["O", 0.2495, 0.5007, 0.5402], ["O", 0.677, 0.0936, 0.8812], ["O", 0.1954, 0.9713, 0.5884], ["O", 0.7847, 0.5439, 0.8664], ["O", 0.9982, 0.1461, 0.9254], ["O", 0.8247, 0.0796, 0.0124], ["B", 0.6164, 0.3393, 0.0967], ["B", 0.6937, 0.5802, 0.9305], ["O", 0.6281, 0.5445, 0.6917], ["O", 0.7277, 0.916, 0.9471], ["B", 0.4319, 0.8082, 0.4479], ["Ta", 0.1158, 0.822, 0.6094], ["Ta", 0.3724, 0.7558, 0.7894], ["Ta", 0.1118, 0.826, 0.983], ["O", 0.2742, 0.3805, 0.1802], ["O", 0.0927, 0.8653, 0.1337], ["O", 0.4434, 0.2481, 0.9203], ["O", 0.7917, 0.4955, 0.3167]]}, "run_times": ["r²SCAN and HSE06 on the channel's crystal in our DFT code (4 atoms): 11 s on 16 vCPUs (Intel Xeon).", "melt, quench and vibrations of the glass with PET-MAD, 6 runs (116 atoms): 1,143 to 2,749 s each on 4 vCPUs (AMD EPYC, Intel Xeon).", "r²SCAN relaxation of the glass in our DFT code, 6 runs (116 atoms): 215 to 746 s each on 16 vCPUs (AMD EPYC, Intel Xeon).", "levels of the glass in our DFT code, once with HSE06 and twice with dielectric-dependent PBE0, 6 runs (116 atoms): 225 to 488 s each on 16 vCPUs (AMD EPYC, Intel Xeon).", "melt and quench of the insulator on the channel with PET-MAD, 10 runs (293 atoms): 819 to 2,374 s each on 16 vCPUs (AMD EPYC, Intel Xeon).", "r²SCAN relaxation of the stack in our DFT code, 10 runs (383 atoms): 414 to 1,333 s each on 16 vCPUs (AMD EPYC, Intel Xeon)."]}